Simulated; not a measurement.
{"formula": "AlN", "space_group": "F-43m", "property": "point defect", "of": {"defect": "Al on N's site"}, "method": {"name": "HSE06 supercell at one k-point, with the atoms held where r²SCAN left them after a search in PBEsol, and corrected for its size", "program": "VASP 6.6.1, with our DFT code for the band gap and the permittivities, and pydefect 0.10.1 for the correction", "known_error": "This sort of defect wasn't checked systematically, but donors' levels deeper than 0.1 eV were 0.3 eV from measured ones on average, and anion vacancies' 0.5 eV."}, "notes": ["The remaining notes are on the crystal's structure and ground state.", "The gap in r²SCAN is typically 20 to 30% too narrow, by our tests."], "caution": "Some of these results are doubtful; see the notes after them.", "values": {"host_band_gap_eV": 4.55, "stable_charges": [4, 3, 2, 1, 0, -1], "further_charges_may_be_stable": true, "transition_levels": [{"charges": "+4/+3", "above_valence_band_eV": 2.19, "below_conduction_band_eV": 2.37}, {"charges": "+3/+2", "above_valence_band_eV": 2.64, "below_conduction_band_eV": 1.92}, {"charges": "+2/+1", "above_valence_band_eV": 3.34, "below_conduction_band_eV": 1.22}, {"charges": "+1/0", "above_valence_band_eV": 3.63, "below_conduction_band_eV": 0.93}, {"charges": "0/-1", "above_valence_band_eV": 3.79, "below_conduction_band_eV": 0.77}]}, "structure": {"cell": {"a": 4.37}, "sites": [["Al", "4a", 0, 0, 0], ["N", "4c", 0.25, 0.25, 0.25]], "relaxed_in": "r²SCAN", "starting_structure": "a calculated one from the Materials Cloud three-dimensional crystals database, as copied in the data set Massive Atomic Diversity"}, "ground_state": {"method": "r²SCAN", "program": "our DFT code", "energy_above_hull_meV_per_atom": 24, "magnetic_order": "none"}, "notes_on_the_results": {"notes": ["Charges from +4 to −2 were calculated, in a supercell of 72 atoms whose images lie 9.8 Å apart. There, at one mean-value k-point, away from Γ, VASP relaxed 23 defect structures with PBEsol, and then, with r²SCAN, the best at each charge that the defect held. A relaxation stops, often at its first step in the second functional, once it is predicted to gain under 4 meV more in the first or 8 meV in the second, and that gain is counted. One that runs out of steps may have up to 50 meV left. The size correction (after Kumagai and Oba) uses a static permittivity of 8.0.", "VASP then ran HSE06 on seven of the defect's structures and on the perfect cell, with the atoms held. Those are the states that were stable in r²SCAN or might become so, and the hybrid hasn't tested any other charge. The valence-band top is the perfect cell's highest level, moved by r²SCAN's step from its k-point to the true top, and the gap of 4.6 eV is HSE06's by our DFT code.", "As the Fermi level rises through the gap, the defect's charge goes from +4 to +3, then +2, then +1, then 0, then −1. (+4/+3) lies 2.19 eV above the valence-band top and 2.37 eV below the conduction-band bottom. (+3/+2) lies 2.64 eV above the valence-band top and 1.92 eV below the conduction-band bottom. (+2/+1) lies 3.34 eV above the valence-band top and 1.22 eV below the conduction-band bottom. (+1/0) lies 3.63 eV above the valence-band top and 0.93 eV below the conduction-band bottom. (0/−1) lies 3.79 eV above the valence-band top and 0.77 eV below the conduction-band bottom.", "Counting from the valence-band top, the study from r²SCAN's energies, in the same gap, has (+4/+3) at 2.21 eV; (+3/+2) at 2.68 eV; (+2/+1) at 3.48 eV; (+1/0) at 3.87 eV; (0/−1) at 3.87 eV.", "At a charge of −1, with one unpaired electron, it has 4 Al at 2.25 Å, where N had 4 Al at 1.89 Å. At a charge of 0, it has 3 N at 2.15 to 2.56 Å and 4 Al at 2.24 to 2.59 Å, where N had 4 Al at 1.89 Å, and lies 1.0 Å off the site. At a charge of +1, with one unpaired electron and 74% of the atoms' spin on three Al and three N, it has 3 N at 2.01 to 2.11 Å and 3 Al at 2.28 Å, where N had 4 Al at 1.89 Å (of which 1 Al is now 2.96 Å away), and lies 1.3 Å off the site. At a charge of +2, with two unpaired electrons and 54% of the atoms' spin on four Al and one N, it has 3 N at 1.97 to 2.00 Å and 3 Al at 2.30 to 2.33 Å, where N had 4 Al at 1.89 Å (of which 1 Al is now 3.27 Å away), and lies 1.5 Å off the site. At a charge of +3, with one unpaired electron and 54% of the atoms' spin on three Al and one N, it has 3 N at 1.92 Å, where N had 4 Al at 1.89 Å (of which 4 Al are now 2.35 to 3.55 Å away), and lies 1.6 Å off the site.", "No charge more positive than +4 was calculated, though it may reach one, so a level may be missing. Each charge's spin was chosen in PBEsol, at a k-point that splits degenerate levels, so a higher one may be the true one. Only the nearest neighbours are listed, so longer bonds may be left out.", "The charge 0 is stable by only 0.08 eV, which is within this method's error, so it may not be stable at all. HSE06 often makes so wide a gap too narrow, by a few tenths of an eV or, in the widest, by over 2 eV, so levels may lie further from one edge or both than is given, and one just inside the true gap may be missed.", "The remaining notes are on the crystal's structure and ground state.", "The crystal lies 24 meV per atom above another structure of this formula, a measured one (COD 9008860) in space group P6_3mc."]}, "run_times": {"this_property": ["Our DFT code, r²SCAN single point (2 atoms, 432 k-points): 3 s on 4 vCPUs (Intel Xeon).", "Our DFT code, HSE06 single point with band energies (2 atoms, 6×6×6 k-mesh, bands at 1 k-point): 2 s on 16 vCPUs (Intel Xeon).", "Our DFT code, r²SCAN single point with band energies (2 atoms, 10×10×10 k-mesh, bands at 4 k-points): 6 s on 4 vCPUs (Intel Xeon).", "Our DFT code, r²SCAN DFPT Γ-point phonons, permittivity and Born charges with their ground state (2 atoms, 432 k-points, further k-points of its own for the field's response): 6 s on 4 vCPUs (Intel Xeon).", "pydefect, finite-size charge corrections, 31 runs: 2 to 3 s each on 4 vCPUs, summing to 76 s.", "Its runs, timed or not, include those on the perfect crystal, and the semilocal search for the defect's structures."]}}